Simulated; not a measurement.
{"formula": "Zn2Ti3O8", "space_group": "P4_332", "property": "point defect", "of": {"defect": "Zn on Ti's site"}, "method": {"name": "DD-RSH-CAM supercell at one k-point, with the atoms held where r²SCAN left them after a search in PBEsol, and corrected for its size", "program": "VASP 6.6.1, with our DFT code for the band gap and the permittivities, and pydefect 0.10.1 for the correction", "known_error": "This sort of defect wasn't checked systematically, but donors' levels deeper than 0.1 eV were 0.4 eV from measured ones on average, and anion vacancies' 0.2 eV."}, "notes": ["Charges from 0 to −2 were calculated, in a supercell of 104 atoms whose images lie 11.8 Å apart. There, at one mean-value k-point, away from Γ, VASP relaxed nine defect structures with PBEsol, and then, with r²SCAN, the best at each charge that the defect held. A relaxation stops, often at its first step in the second functional, once it is predicted to gain under 4 meV more in the first or 8 meV in the second, and that gain is counted. One that runs out of steps may have up to 50 meV left. The size correction (after Kumagai and Oba) uses a static permittivity of 23.", "VASP then ran DD-RSH-CAM on four of the defect's structures and on the perfect cell, with the atoms held. Those are the states that were stable in r²SCAN or might become so, and the hybrid hasn't tested any other charge. The valence-band top is the perfect cell's highest level, moved by r²SCAN's step from its k-point to the true top, and the gap of 5.8 eV is DD-RSH-CAM's by our DFT code. DD-RSH-CAM's share of exact exchange falls from 100% at short range to 20% at long range, which is the inverse of the crystal's electronic permittivity, and is half way between at 0.3 Å. Where a band edge is made of d levels whose shell isn't full, DD-RSH-CAM's gap can be far too wide: by 1 to 3 eV in the monoxides from MnO to NiO (Liu et al., 2020, J. Phys.: Condens. Matter 32, 015502). In our tests it is 0.7 eV too wide in TiO₂, whose shell is empty, and in LiCoO₂, whose cobalt has no moment, it is 6.5 eV where HSE06 gives 4.2.", "Each charge's spin was chosen at a k-point that splits degenerate levels, and in PBEsol unless another came close there, so a higher one may be the true one. Only the nearest neighbours are listed, so longer bonds may be left out.", "The remaining notes are on the crystal's structure and ground state.", "In a wide-gap oxide of Ti, V, Nb, Ta, Mo or W, the gap in r²SCAN is typically 0 to 15% below the measured edge of absorption, by our tests."], "caution": "Some of these results are doubtful; see the notes after them.", "structure": {"cell": {"a": 8.375}, "sites": [["Zn", "8c", 0.2565, 0.2565, 0.2565], ["Ti", "12d", 0.125, 0.3628, 0.8872], ["O", "8c", 0.3916, 0.3916, 0.3916], ["O", "24e", 0.1071, 0.1397, 0.3911]], "relaxed_in": "r²SCAN", "starting_structure": "a calculated one from the Open Quantum Materials Database"}, "values": {"host_band_gap_eV": 5.8, "stable_charges": [0, -1, -2], "further_charges_may_be_stable": true, "transition_levels": [{"charges": "0/-1", "above_valence_band_eV": 1.57, "below_conduction_band_eV": 4.24}, {"charges": "-1/-2", "above_valence_band_eV": 1.7, "below_conduction_band_eV": 4.11}]}, "ground_state": {"method": "r²SCAN", "program": "our DFT code", "energy_above_hull_meV_per_atom": 0, "magnetic_order": "none"}, "notes_on_the_results": {"notes": ["As the Fermi level rises through the gap, the defect's charge goes from 0 to −1, then −2. (0/−1) lies 1.57 eV above the valence-band top and 4.24 eV below the conduction-band bottom. (−1/−2) lies 1.70 eV above the valence-band top and 4.11 eV below the conduction-band bottom. No positive state was found to be stable in the gap.", "Counting from the valence-band top, the study from r²SCAN's energies, in HSE06's gap of 4.4 eV, has (0/−1) unsettled at 1.03 eV; (−1/−2) at 1.63 eV. That puts (−1/−2) 2.79 eV below HSE06's conduction-band bottom. That study's energy at a charge of −1 isn't plain r²SCAN's, whose self-interaction tends to spread a carrier. The trapped hole's energy is taken from its orbital, as calculated in the same structure without that carrier.", "At a charge of −2, it has 6 O at 1.98 to 2.20 Å, where Ti had 6 O at 1.86 to 2.06 Å. At a charge of −1, with one unpaired electron and 76% of the atoms' spin on four O, it has 6 O at 1.92 to 2.18 Å, where Ti had 6 O at 1.86 to 2.06 Å. At a charge of 0, with two unpaired electrons and 65% of the atoms' spin on two O, it has 6 O at 1.96 to 2.05 Å, where Ti had 6 O at 1.86 to 2.06 Å.", "At a charge of 0, DD-RSH-CAM leaves a force of 3.5 eV/Å, net of any in the perfect cell, on an atom, so that state might gain up to some tenths of an eV by relaxing. With self-interaction taken out, the study in r²SCAN traps a hole 1.63 eV from the valence-band top, at a charge of −1. Methods can differ by half an eV or more on such a carrier, even on one structure.", "No run was made at a positive charge, since the search stops where PBEsol shows no level of the defect's own for more holes, so such a state isn't ruled out.", "The charge −1 is stable by only 0.06 eV, which is within this method's error, so it may not be stable at all.", "The remaining notes are on the crystal's structure and ground state.", "Learned potentials relaxed some other structures of this formula and put them higher, and DFT didn't calculate them, so one may still be lower."]}, "run_times": {"this_property": ["Our DFT code, r²SCAN DFPT permittivity and Born charges with their ground state (52 atoms, 3×3×3 k-mesh, further k-points of its own for the field's response): 40 s on 16 vCPUs (AMD EPYC).", "Our DFT code, RPA@r²SCAN dielectric matrix at one q-point with its ground state (52 atoms, 1 k-point, 2,451 empty bands, 100 eV screening cutoff): 3.8 min on 16 vCPUs (Intel Xeon).", "Our DFT code, DD-RSH-CAM single point (52 atoms, 3×3×3 k-mesh): 4.3 min on 16 vCPUs (AMD EPYC).", "Our DFT code, DD-RSH-CAM's screened stand-in single point with band energies (52 atoms, 3×3×3 k-mesh, bands at 1 k-point): 5.2 min on 32 vCPUs (Intel Xeon).", "Our DFT code, r²SCAN single point (52 atoms, 3×3×3 k-mesh): 46 s on 4 vCPUs (Intel Xeon Platinum 8259CL).", "Our DFT code, HSE06 single point with band energies (52 atoms, 3×3×3 k-mesh, bands at 1 k-point): 3.3 min on 32 vCPUs (AMD EPYC).", "Our DFT code, r²SCAN single point with band energies (52 atoms, 32 k-points, bands at 4 k-points): 13 s on 16 vCPUs (AMD EPYC).", "Our DFT code, r²SCAN DFPT Γ-point phonons, permittivity and Born charges with their ground state (52 atoms, 3×3×3 k-mesh, further k-points of its own for the field's response): 6.8 min on 4 vCPUs (AMD EPYC 9R45).", "pydefect, finite-size charge corrections, 17 runs: 2 to 5 s each on 4 vCPUs (AMD EPYC), summing to 46 s.", "Its runs, timed or not, include those on the perfect crystal, and the semilocal search for the defect's structures."]}}